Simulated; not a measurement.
{"formula": "CrSnAsO6", "space_group": "P4_2nm", "property": "refractive index and optical absorption", "method": {"name": "r²SCAN+U by independent particles, moved to HSE06's gap, without excitons, local fields, phonons or spin–orbit coupling", "program": "dft", "known_error": "We have no test on magnets, and in our tests on 54 other crystals with direct gaps over 1.2 eV, it missed the refractive index measured below the gap by 3% on average."}, "notes": ["In a magnet one shift for all transitions is crude, and those within an ion's own shell, which colour many such crystals, are missing.", "The onsets share the error of HSE06's gap. In our tests on 44 magnetic insulators of 3d metals, HSE06 missed the measured gap, mostly an edge of absorption, by 0.7 eV on average, and was usually too wide.", "The remaining notes are on the crystal's structure and ground state.", "In our tests on oxides, the gap in r²SCAN with a U missed measured ones by 0.5 eV on average, and was about as often too wide as too narrow.", "r²SCAN+U can choose the wrong magnetic order, or give one to a crystal that really has none."], "caution": "Some of these results are doubtful; see the notes after them.", "structure": {"cell": {"a": 4.548, "c": 8.997}, "sites": [["Cr", "2a", 0, 0, 0], ["Sn", "2a", 0, 0, 0.3315], ["As", "2a", 0, 0, 0.6657], ["O", "4c", 0.1824, 0.1824, 0.8229], ["O", "4c", 0.1912, 0.1912, 0.5134], ["O", "4c", 0.2111, 0.2111, 0.1623]], "relaxed_in": "r²SCAN+U (U = 1 eV on Cr)", "starting_structure": "a calculated one from the Alexandria database"}, "values": {"refractive_index_at_long_wavelengths": 2.03, "electronic_permittivity": 4.11, "refractive_index_at_589_nm": 2.07, "refractive_index_at_589_nm_by_polarisation": {"across c": 2.03, "along c": 2.15}, "birefringence_at_long_wavelengths": 0.114, "birefringence_at_589_nm": 0.118, "abbe_number": 35, "onset_of_direct_absorption_at_1_per_μm_eV": 4.4, "onset_above_band_gap_eV": 0.82, "onset_of_direct_absorption_at_10_per_μm_eV": 5.1, "direct_absorption_at_589_nm_per_μm": 0, "efficiency_of_an_ideal_solar_cell_0.5_μm_thick_by_direct_absorption_percent": 0.0}, "ground_state": {"method": "r²SCAN+U", "program": "dft", "energy_above_hull_meV_per_atom": 28, "magnetic_order": "antiferromagnetic"}, "notes_on_the_results": {"notes": ["Every transition is moved up by 1.31 eV, which makes the least direct gap 3.76 eV, as in HSE06. The band gap in HSE06 is 3.59 eV, and without phonons nothing is absorbed between the two.", "The transition across r²SCAN+U's least direct gap is forbidden or nearly so: its Kane energy 2|p|²/m is under 0.01 eV. The first transition at that point whose mean Kane energy is 1 eV or more lies 0.93 eV higher.", "Direct absorption that is under 1 per μm, but can still matter in a thick piece, begins at the least direct gap of 3.76 eV.", "Some polarisation reaches 1 per μm at 4.33 eV, and at 4.56 eV all of them do, a spread of 0.23 eV. By axis, it is first reached at 4.35 eV across c and 4.55 eV along c. In between, the strongest absorption falls back to 1.6 per μm, at 4.55 eV.", "Up to 11 eV, the mean ε₂, smoothed, has peaks of 4.4 at 7.5 eV and 4.3 at 8.3 eV.", "The order of its spins splits polarisations that the given structure makes alike, so the spread of the onsets is unsure, and the birefringence may owe something to that order."]}, "run_times": {"this_property": ["HSE06 single point with band energies (36 atoms, 45 k-points, bands at 9 k-points, spin-polarised): 3.2 min on 32 vCPUs (AMD EPYC).", "r²SCAN+U single point with independent-particle optics, 2 runs (36 atoms, 96 k-points, spin-polarised): 72 s (1 k-point for the optics, 68 empty bands) and 41 min (109 empty bands) on 16 vCPUs (AMD EPYC).", "Together these used 13 vCPU-hours."]}}